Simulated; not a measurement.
{"formula": "Mg3MoN4", "space_group": "Pmn2_1", "property": "Seebeck coefficient against doping and temperature", "of": {"carriers": "holes"}, "method": {"name": "Boltzmann equation at a constant relaxation time, on r²SCAN's bands with spin–orbit coupling", "program": "The DFT code and BoltzTraP2 26.3.1"}, "notes": ["BoltzTraP2 interpolated the bands from 186 k-points that symmetry leaves distinct, and misses further points near the edges by about 1 meV.", "Each mass is that of one parabolic band with as many holes and the same conductivity or Seebeck coefficient.", "The values without an axis are for grains of all orientations side by side.", "While one sign of carrier conducts, the coefficient depends on how the relaxation time changes with energy, and not on its length. The second set of values has scattering in proportion to the density of states, which in doped crystals missed measurements by more, nearly always falling short, and sometimes had the wrong sign.", "Doping only moves the Fermi level in the static crystal's bands, which is crude at 10²¹ per cm³. Phonon drag and polarons are left out, and whether the crystal can be so doped or so heated isn't calculated.", "The remaining notes are on the crystal's structure and ground state.", "The gap in r²SCAN is typically 20 to 30% too narrow, by our tests."], "caution": "Some of these results are doubtful; see the notes after them.", "values": {"net_doping_per_cm3": [1e+18, 1e+19, 1e+20, 1e+21], "seebeck_coefficient_microvolt_per_K": {"300 K": [696, 498, 305, 142], "600 K": [804, 606, 409, 219], "900 K": [856, 658, 460, 265]}, "seebeck_coefficient_with_scattering_by_density_of_states_microvolt_per_K": {"300 K": [599, 401, 210, 51], "600 K": [719, 521, 324, 143], "900 K": [791, 593, 396, 207]}, "seebeck_coefficient_by_axis_microvolt_per_K": {"a": {"300 K": [677, 479, 285, 118], "600 K": [787, 589, 392, 205], "900 K": [844, 645, 447, 254]}, "b": {"300 K": [699, 502, 308, 144], "600 K": [798, 600, 402, 210], "900 K": [841, 643, 444, 248]}, "c": {"300 K": [706, 508, 316, 154], "600 K": [816, 618, 421, 231], "900 K": [868, 670, 472, 277]}}, "conductivity_over_relaxation_time_1e18_per_ohm_m_s": {"300 K": [0.012, 0.12, 1.2, 9.7], "600 K": [0.0077, 0.077, 0.76, 6.9], "900 K": [0.0058, 0.058, 0.58, 5.5]}, "conductivity_over_relaxation_time_by_axis_1e18_per_ohm_m_s": {"a": {"300 K": [0.011, 0.11, 1.0, 7.7], "600 K": [0.0059, 0.059, 0.58, 5.0], "900 K": [0.0042, 0.042, 0.41, 3.9]}, "b": {"300 K": [0.0093, 0.093, 0.91, 7.6], "600 K": [0.0059, 0.059, 0.58, 5.3], "900 K": [0.0043, 0.043, 0.42, 4.0]}, "c": {"300 K": [0.016, 0.16, 1.6, 14], "600 K": [0.011, 0.11, 1.1, 10], "900 K": [0.0091, 0.091, 0.9, 8.7]}}, "fermi_level_below_the_valence_band_top_eV": {"300 K": [-0.14, -0.08, -0.02, 0.06], "600 K": [-0.36, -0.24, -0.12, 0.01], "900 K": [-0.6, -0.42, -0.24, -0.06]}, "conductivity_mass_in_electron_masses": {"300 K": [2.3, 2.3, 2.4, 2.9], "600 K": [3.7, 3.7, 3.7, 4.1], "900 K": [4.8, 4.8, 4.9, 5.1]}, "seebeck_mass_in_electron_masses": {"300 K": [4.8, 4.8, 4.9, 5.6], "600 K": [5.6, 5.6, 5.6, 5.7], "900 K": [5.5, 5.5, 5.5, 5.5]}, "highest_power_factor_over_relaxation_time_1e10_W_per_m_K2_s": {"300 K": 19, "600 K": 33, "900 K": 39}, "doping_at_that_power_factor_per_cm3": {"300 K": 1e+21, "600 K": 1e+21, "900 K": 1e+21}, "seebeck_coefficient_at_that_power_factor_microvolt_per_K": {"300 K": 144, "600 K": 219, "900 K": 265}, "gap_of_these_bands_eV": 3.44}, "structure": {"cell": {"a": 6.726, "b": 5.816, "c": 5.229}, "sites": [["Mg", "2a", 0, 0.1612, 0], ["Mg", "4b", 0.2476, 0.3309, 0.4993], ["Mo", "2a", 0, 0.8293, 0.4906], ["N", "2a", 0, 0.1351, 0.5969], ["N", "2a", 0, 0.8266, 0.1381], ["N", "4b", 0.2305, 0.6774, 0.5976]], "relaxed_in": "r²SCAN", "starting_structure": "a calculated one from the Materials Project"}, "ground_state": {"method": "r²SCAN", "program": "dft", "energy_above_hull_meV_per_atom": 0, "magnetic_order": "none"}, "notes_on_the_results": {"notes": ["The bands have a gap of 3.44 eV, against a gap of 3.45 eV without spin–orbit coupling.", "Within 0.3 eV of their top, the valence bands have maxima at a point near k = (0, 0, 0.38) (2 valleys), at the zone-boundary point k = (0, 0.5, 0) (one valley, 0.01 eV lower), at the zone-boundary point k = (0.5, 0, 0.5) (one valley, shared by 2 bands, 0.07 eV lower), at a point near k = (0.5, 0.26, 0.32) (4 valleys, with one spin, 0.16 eV lower) and further off at other points. Here k is in the reciprocal axes of the conventional cell. Valleys with a barrier of under 15 meV between them count as one. Where the coupling parts the spins, a valley that is named for a point may lie beside it.", "The highest power factor is sought among the dopings of 10¹⁷ to 10²¹ per cm³ that give the coefficient the carriers' own sign, and leave the Fermi level within 0.5 eV of the gap. At 600 and 900 K it is still rising at one of those limits.", "The remaining notes are on the crystal's structure and ground state.", "Learned potentials relaxed some other structures of this formula and put them higher, and DFT didn't calculate them, so one may still be lower."], "on_the_method": {"known_error": "In our only tests with gaps over 1 eV in r²SCAN, on three oxides and TiCoSb, whose gaps reach 2.2 eV, it fell short of all 14 measured coefficients, typically by a third."}}, "run_times": {"this_property": ["r²SCAN+SOC single point with band energies, 2 runs (16 atoms, 48 k-points): 31 s (bands at 26 k-points) and 1.7 min (bands at 45 k-points) on 4 vCPUs (AMD EPYC).", "r²SCAN+SOC single point with band energies (16 atoms, 48 k-points, bands at 155 k-points): 57 s on 16 vCPUs (Intel Xeon).", "BoltzTraP2, band interpolation and Boltzmann transport (16 atoms, 34 bands, 186 irreducible k-points): 11 s on 4 vCPUs (AMD EPYC).", "BoltzTraP2, band interpolation and search for valleys (16 atoms, 34 bands, 186 irreducible k-points): 4 s on 4 vCPUs (AMD EPYC).", "Together these used 25 vCPU-minutes."]}}